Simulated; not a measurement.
{"formula": "PdPt2As", "space_group": "Cmcm", "property": "relaxed structure and formation energy", "method": {"name": "r²SCAN", "program": "our DFT code", "known_error": "On compounds other than oxides and halides in our tests, it missed measured formation enthalpies by 0.06 eV per atom and volumes by 1.6% on average. Its competing phases and elements may have used any of our builds. Put on one zero, their energies agreed within 0.13 meV per atom in nine of ten, but about one magnetic run in fifty ended in another state."}, "notes": ["The values with spin–orbit coupling rest on a further run, with no atom moved. All the others leave it out. In our tests on six compounds, our DFT code and VASP differed by 0.01 eV per atom on average in the coupling's effect on the formation energy.", "The hull is built from a list of measured and predicted phases of these elements, in the same method. Most of those were relaxed by a learned potential and then loosely by DFT, which in a few left the potential's cell as it was.", "In our tests the cohesive energies of 22 transition metals missed by 0.4 eV per atom on average, and a compound carries its elements' errors in proportion.", "The states at the Fermi level are averaged over about 0.1 eV.", "The formation energy is relative to fcc Pd (ferromagnetic in r²SCAN, unlike the real metal; the moments lower that metal by about 10 meV per Pd atom), fcc Pt and black As (not its usual form).", "Our list of phases has no other structure of this formula, so none was compared."], "structure": {"cell": {"a": 3.699, "b": 10.219, "c": 6.801}, "sites": [["Pd", "4c", 0, 0.0297, 0.25], ["Pt", "8f", 0, 0.3659, 0.0167], ["As", "4c", 0, 0.7927, 0.25]], "relaxed_in": "r²SCAN", "before_relaxation": {"source": "a calculated one from the Alexandria database", "space_group": "Cmcm", "cell": {"a": 3.701, "b": 10.305, "c": 6.905}, "sites": [["Pd", "4c", 0, 0.0289, 0.25], ["Pt", "8f", 0, 0.366, 0.018], ["As", "4c", 0, 0.7904, 0.25]]}}, "values": {"formation_energy_eV_per_atom": -0.221, "energy_above_hull_meV_per_atom": 58, "cohesive_energy_eV_per_atom": 4.8, "band_gap_eV": 0.0, "states_at_fermi_level_per_eV_per_atom": 0.33, "unenhanced_sommerfeld_coefficient_mJ_per_K2_per_mol_of_atoms": 0.78, "density_g_per_cm3": 14.77, "volume_Å3_per_atom": 16.07, "magnetic_order": "none", "formation_energy_with_spin_orbit_eV_per_atom": -0.19, "band_gap_with_spin_orbit_eV": 0.0, "states_at_fermi_level_with_spin_orbit_per_eV_per_atom": 0.34, "dimensions_of_bonding": 3, "is_polar": false, "nearest_neighbours_Å": {"Pd–As": 2.42, "Pt–As": 2.43}, "neighbours": {"Pd": "3 As (1 at 2.42 and 2 at 3.26 Å) and 8 Pt (4 at 2.80 and 4 at 2.96 Å) [2 more As at 3.85 Å]", "Pt": "3 As (1 at 2.43 and 2 at 2.55 Å), 3 Pt (1 at 2.75 and 2 at 3.01 Å) and 4 Pd (2 at 2.80 and 2 at 2.96 Å)", "As": "3 Pd (1 at 2.42 and 2 at 3.26 Å) and 6 Pt (2 at 2.43 and 4 at 2.55 Å)"}, "shortest_distances_of_other_pairs_Å": {"Pd–Pd": 3.45}, "lowest_mixture_of_other_formulas": [{"formula": "Pt5As2", "space_group": "C2/c", "share_of_atoms": 0.583, "formation_energy_eV_per_atom": -0.269, "structure_is_by_analogy": true}, {"formula": "Pd3As", "space_group": "I-4", "share_of_atoms": 0.333, "formation_energy_eV_per_atom": -0.368, "structure_is_from": "the Materials Project"}, {"formula": "Pt", "share_of_atoms": 0.083}], "energy_above_that_mixture_meV_per_atom": 58}, "notes_on_the_results": {"notes": ["DFT reaches this structure both by itself and after a learned potential has taken the relaxation's first steps. No distortion of lower symmetry was looked for, except any that an order of spins or orbitals brings, so the crystal may be unstable against one.", "Through its 3 As, Pd shares edges with 2 Pt, and corners with 6 Pd (Pd–As–Pd 69 to 145°) and 14 Pt. Through its 3 As, Pt shares edges with 1 Pd and 3 Pt, and corners with 7 Pd and 9 Pt (Pt–As–Pt 93 to 146°).", "No lower state came from starting with parallel spins."]}, "run_times": {"relaxation_and_ground_state": ["The learned potential PET-MAD, first guess at the structure, which DFT may not use (8 atoms): 13 s on 4 vCPUs (AMD EPYC).", "Our DFT code, r²SCAN single point, 6 runs (8 atoms): from 6 s (240 k-points, light settings) to 16 s (750 k-points) on 4 vCPUs (AMD EPYC), summing to 54 s.", "Our DFT code, r²SCAN relaxation, 2 runs (8 atoms, 288 k-points): 7 s (2 steps) and 12 s (9 steps) on 16 vCPUs.", "Our DFT code, r²SCAN relaxation (8 atoms, 120 k-points, 5 steps): 9 s on 4 vCPUs (AMD EPYC).", "Our DFT code, r²SCAN single point with band energies (8 atoms, 384 k-points, bands at 301 k-points): 13 s on 16 vCPUs (AMD EPYC).", "Our DFT code, r²SCAN single point with density of states (8 atoms, 144 k-points, 1,152-point k-mesh for the density of states): 13 s on 4 vCPUs (AMD EPYC).", "Our DFT code, r²SCAN+SOC single point with density of states (8 atoms, 144 k-points, 1,152-point k-mesh for the density of states): 24 s on 16 vCPUs (AMD EPYC).", "Together these used 21 vCPU-minutes."]}}